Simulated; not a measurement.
{"step": "MoO2I2* + Si* → MoO2I* + SiI*", "face": "Mo(321)", "about": "Part of a network of reactions for the thermal atomic layer deposition of Mo on itself. The slab was cut from the crystal at rev-vdW-DF2's lattice (a = 3.149 Å), and is 8.2 Å thick, with its lowest 45% of atoms held. It has narrow (110) terraces, between close-packed steps. In rev-vdW-DF2's tests of this slab with Cl, CO and an adatom, a finer k-mesh than the energies' moved an energy of adsorption by up to 0.02 eV (0.9%), a wider cell (where the site was the same) by 0.010 eV (0.5%), and more held layers by 0.007 eV (0.4%), where the percentages are of those energies' mean size.", "method": "Plane-wave PAW DFT in our DFT code. rev-vdW-DF2 made the structures and vibrations, from starts that learned potentials proposed, and r²SCAN+rVV10, optB88-vdW and RPBE are single points on those structures. optB88-vdW is close kin to rev-vdW-DF2, so their agreement shows little, and RPBE has no dispersion, so it binds large fragments too weakly. A star marks what is adsorbed. Each fragment is alone in its cell on a clean face, where a film that grows is crowded and rough. Energies are electronic, with no zero-point energy unless they say so. The slab is Mo66, with its lowest 30 atoms held, in a cell of 1.11 nm² by 25 Å, with a dipole correction. Its k-mesh is 2×2 shifted for structures and 3×3 for energies, which are extrapolated from a Gaussian smearing of 0.2 eV. Each energy had a search for lower electronic states. rev-vdW-DF2's also tested for a magnet, and the other methods have spin only where it found one. Wavenumbers are with the slab held still, so by the reduced mass the stretch of a bond to one of its atoms is too low, by up to about half where that atom is much the lighter. Reactants and products are each at their lowest found, and apart, from runs that aren't among those timed here. For a metal complex that any cycle doses, a whole silane, H2, O2, O3 and N2O, that is only among the forms in which it lands from the gas. Atoms count as bonded within 1.22 times the sum of their covalent radii plus 0.1 Å, and hollows of different stacking aren't told apart.", "search": "The learned potential PET-MAD began 36 scans and 80 guesses with the bonds half made, and refined the lowest. DFT tried 1 of the lowest paths, and a lower one may exist. Moves between sites and conformers are taken to be faster than the step. One calculator jumped between all these structures, which is the likely cause of any warning on its trajectory's energy.", "known_errors": ["Against 15 barriers of small molecules on Ru, Rh, Ir and NiAl, derived from measurements (three are those of functionals that match molecular beams, one of them RPBE), the mean absolute error was 0.41 eV (46% of the mean size) in rev-vdW-DF2, 0.50 (55%) in r²SCAN+rVV10, 0.35 (39%) in optB88-vdW and 0.16 (18%) in RPBE. On average rev-vdW-DF2 put the 7 from the gas 0.56 eV (77%) too low, the 5 splittings on the surface 0.29 eV (31%) too low and the 3 recombinations 0.28 eV (22%) too high. In rev-vdW-DF2, 29 differences between them of over 0.2 eV (0.87 on average) were 58% off, and 86% had the right sign. So rev-vdW-DF2 missed our pass mark (0.2 eV and 25%, with differences under 50% off and 85% right in sign). RPBE met it. Trends between faces are barely tested. No measured case had a halogen, a precursor or a large ligand, or was on Mo or a silicide.", "In all 26 whole reactions that were checked against tabulated enthalpies (of metal halides, carbonyls and RuO₄), all four methods put the way from the gaseous precursor to the film too far uphill, by a mean 1.6 to 1.9 eV a molecule (47% to 57% of the mean size). Their spread doesn't show this error, and how it's shared among the steps is unknown.", "A random 162 steps were searched again on PET-MAD alone, about three times as hard and from another seed. In rev-vdW-DF2 its top was over 0.1 eV lower (about 14% of a typical barrier) in 24, and that much higher in 11. Only 10 of the lower ones were converged saddles that lead to the products, and those were at most 0.5 eV lower.", "As a test of the program alone, VASP made r²SCAN+rVV10 single points on the same structures for 1099 steps of smaller fragments without spin. Its barriers differed from our DFT code's by a mean 0.004 eV (0.6% of their mean size), and by at most 0.03."], "outcome": "On the lowest proposed path DFT found no saddle, and its products relaxed straight back to the reactants. The path may rise further, so the barrier is a lower bound for it. The top is no stationary point: DFT relaxed it with its reacting coordinates held where PET-MAD's path was highest, and with springs on any other bond within the adsorbate that was about to part.", "top_above_the_reactants_eV": {"r²SCAN+rVV10": 1.47, "optB88-vdW": 1.4, "RPBE": 1.26}, "reaction_energy_eV": {"rev-vdW-DF2": 2.08, "r²SCAN+rVV10": 2.25, "optB88-vdW": 1.98, "RPBE": 1.68, "range": "0.57 eV, 29% of their mean size (0.27 eV without RPBE)", "signs": "agree"}, "rates": {"about": "By transition-state theory, at kT/h over the highest in free energy of the top and the two sides, with no tunnelling, diffusion or count of equivalent paths. Where two fragments meet, a constant is per site, and is to be multiplied by both coverages. The adsorbate's atoms vibrate harmonically on a rigid slab, with imaginary modes and those under 50 cm⁻¹ raised to that, which understates the entropy of what is loosely bound.", "°C": [200, 300, 400], "forward": {"rev-vdW-DF2_zero_point_change_to_the_top_eV": 0.0, "rev-vdW-DF2_prefactor_over_the_top_at_300_°C_per_s": "2.3e+12", "log10_rate_constant_per_s": {"rev-vdW-DF2": [-9.2, -5.2, -2.4], "r²SCAN+rVV10": [-11.0, -6.7, -3.7], "optB88-vdW": [-8.0, -4.3, -1.6], "RPBE": [-4.9, -1.7, 0.6], "range": [6.1, 5.0, 4.3], "range_without_RPBE": [3.0, 2.4, 2.1]}}, "backward": "In every method its free energy only falls, so it's at the theory's ceiling of kT/h, about 1e13 per s."}, "in_rev-vdW-DF2": {"apart": {"MoO2I2*": "Mo to 6 Mo; I to 1 Mo; I to 3 Mo; O to 3 Mo; O to 2 Mo", "Si*": "Si to 6 Mo", "MoO2I*": "Mo to 5 Mo; I to 3 Mo; O to 2 Mo; O to 3 Mo", "SiI*": "Si to 4 Mo"}, "along_the_path": {"before": {"eV_against_the_top_on_the_structures_mesh": -1.01, "parting_Mo1–I2_Å": 2.94, "forming_I2–Si6_Å": 4.32, "bonded": "Mo to 5 Mo; I to 3 Mo; I to 2 Mo; O to 2 Mo (×2); Si to 6 Mo"}, "top": {"eV_against_the_top_on_the_structures_mesh": 0.0, "parting_Mo1–I2_Å": 5.52, "forming_I2–Si6_Å": 2.5, "bonded": "Mo to 5 Mo; I to 2 Mo (×2); O to 2 Mo (×2); Si to 6 Mo"}}, "at_the_top": {"bonds_to_the_slab_Å": {"Mo1–Mo(s)": [2.5, 2.6, 2.71, 2.91, 3.13], "I2–Mo(s)": [2.91, 2.98], "I3–Mo(s)": [2.87, 2.97], "O4–Mo(s)": [1.94, 2.05], "O5–Mo(s)": [1.99, 2.24], "Si6–Mo(s)": [2.46, 2.48, 2.76, 2.77, 2.96, 3.19]}, "own_bonds_Å": {"Mo1–I3": 2.9, "Mo1–O4": 2.3, "Mo1–O5": 1.96, "I2–Si6": 2.5}, "bader_charge_e": -2.35, "bader_charges_e": {"Mo1": 0.7, "I2": -0.44, "I3": -0.41, "O4": -1.06, "O5": -1.06, "Si6": -0.07}, "work_function_eV": {"clean": 4.45, "with_it": 4.29}, "d_band_centre_of_the_bonded_atoms_when_clean_eV": -0.19, "largest_move_of_a_slab_atom_Å": 0.19, "wavenumbers_cm-1": "23 39 51 70 86 106 109 131 151 190 203 226 260 370 399 489 516 521", "structure_Å": "Mo1 0.00 0.00 0.85; I2 4.41 2.89 2.48; I3 0.84 -2.38 2.28; O4 -2.00 -0.98 1.45; O5 -1.26 1.46 0.51; Si6 5.81 3.81 0.63; Mo(s) 0.76 -1.57 -1.48; Mo(s) -1.23 0.32 -1.42; Mo(s) -0.24 2.78 -0.58; Mo(s) 1.76 0.88 -0.69; Mo(s) -1.19 -2.32 0.12; Mo(s) 2.70 3.34 0.07; Mo(s) 4.72 1.34 0.04; Mo(s) 0.77 -4.19 0.05; Mo(s) -3.37 -0.53 0.15; Mo(s) 4.69 4.08 -1.55; Mo(s) 6.69 2.16 -1.42; Mo(s) 7.72 4.65 -0.72; Mo(s) 5.69 6.46 -0.69"}}, "notes": ["In rev-vdW-DF2, r²SCAN+rVV10, optB88-vdW, RPBE the top lies below the reactants or the products, so the barrier is only the rise to the higher of those."], "run_times": ["a search for a fragment's poses with the learned potential PET-MAD (71 atoms): 1,011 s on 16 vCPUs (AMD EPYC).", "a search for a step's saddles with the learned potential PET-MAD (72 atoms): 682 s on 16 vCPUs (Intel Xeon).", "rev-vdW-DF2 search for a saddle and its ends in our DFT code, with the learned potential PET-MAD choosing the steps (72 atoms): 600 s on 16 vCPUs (AMD EPYC).", "rev-vdW-DF2 relaxation of a slab in our DFT code (66 atoms): 29 s on 16 vCPUs (AMD EPYC).", "rev-vdW-DF2 single point on a slab in our DFT code, with a search for lower electronic states, 3 runs (66 to 72 atoms): 16 to 399 s each on 16 vCPUs (AMD EPYC).", "r²SCAN+rVV10 single point on a slab in our DFT code, with a search for lower electronic states, 2 runs (66 to 72 atoms): 117 to 143 s each on 16 vCPUs (AMD EPYC).", "optB88-vdW single point on a slab in our DFT code, with a search for lower electronic states, 2 runs (66 to 72 atoms): 36 to 68 s each on 16 vCPUs (AMD EPYC).", "RPBE single point on a slab in our DFT code, with a search for lower electronic states, 2 runs (66 to 72 atoms): 34 to 45 s each on 16 vCPUs (AMD EPYC).", "rev-vdW-DF2 force constants of an adsorbate by finite differences in our DFT code (72 atoms): 558 s on 16 vCPUs (AMD EPYC)."]}